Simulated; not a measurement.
{"layers_of": "acac", "formula": "C5H7O2", "series": "Only the coverage changes.", "abbreviations": {"acac": "acetylacetonate, C5H7O2"}, "face": "CoSi(100)", "about": "Part of a network of reactions for the thermal atomic layer deposition of CoSi on itself. The slab was cut from the crystal at rev-vdW-DF2's lattice (a = 4.419 Å), and is 7.5 Å thick, with its lowest 50% of atoms held and Co and Si outermost. In rev-vdW-DF2 it had the lowest surface energy, by only 1 to 3%, of 29 endings of 6 low-index faces that aren't polar, each in its smallest cell, at chemical potentials midway between those of the film's equilibria with its two neighbouring solids. In rev-vdW-DF2's tests of this slab with Cl, CO and an adatom, a finer k-mesh than the energies' moved an energy of adsorption by up to 0.008 eV (0.5%), a wider cell (where the site was the same) by 0.005 eV (0.3%), and more held layers by 0.01 eV (0.7%), where the percentages are of those energies' mean size. The clean slab has no moment in rev-vdW-DF2, but r²SCAN+rVV10 has a magnetic state that is 20 meV an atom lower, which isn't used.", "method": "Plane-wave PAW DFT in our DFT code. rev-vdW-DF2 made the structures and vibrations, from starts that learned potentials proposed, and r²SCAN+rVV10, optB88-vdW and RPBE are single points on those structures. optB88-vdW is close kin to rev-vdW-DF2, so their agreement shows little. RPBE has no dispersion, so it binds large fragments too weakly, to the slab and to each other. A star marks what is adsorbed. Energies are electronic, with no zero-point energy unless they say so. PET-MAD ran with D3 dispersion. The slab is Co48Si48, with its lowest 48 atoms held, in a cell of 1.17 nm² by 27.5 Å, with a dipole correction. Its k-mesh is 2×2 shifted for structures and 3×3 for energies, which are extrapolated from a Gaussian smearing of 0.2 eV. Each energy had a search for lower electronic states. rev-vdW-DF2's also tested for a magnet, and the other methods have spin only where it found one. Each layer is the lowest that was found with every copy whole and touching the slab, and with no atom of the slab over about 1.8 Å from its site. It has to repeat with the cell, so an order that doesn't fit is missed. Copies may not come within bonding distance, of about 1.25 single bonds, except by metal, Si or B atoms, or as bare P. Nothing here tests a layer against breaking up, or against a compound of the film. The cell holds only a few copies, and some counts can't pack evenly in it. So where the binding jumps, and by how much, depends on the cell as well as on the ligand. ", "known_errors": ["Against 9 binding energies of H, O and small molecules on Ru, Rh and Ir, derived from measurements, the mean absolute error was 0.33 eV (29% of the mean size) in rev-vdW-DF2, 0.49 (43%) in r²SCAN+rVV10, 0.33 (29%) in optB88-vdW and 0.29 (25%) in RPBE. In rev-vdW-DF2, all of them were too strong. RPBE's error is mostly that of NH₃ and two alkanes, which it binds too weakly or not at all. In rev-vdW-DF2, 7 differences between them of over 0.2 eV (0.61 on average) were 25% off, and 100% had the right sign. So rev-vdW-DF2 missed our pass mark (0.2 eV and 25%, with differences under 50% off and 85% right in sign). Trends between faces are barely tested. No measured case had a halogen, a precursor or a large ligand, or was on Mo or a compound.", "Against the 7 densest layers seen in vacuum on Ru and Rh, the mean absolute error was 0.10 of a layer (17% of the mean size) in rev-vdW-DF2, 0.14 (23%) in r²SCAN+rVV10, 0.10 (17%) in optB88-vdW and 0.08 (14%) in RPBE. Ours end where one more molecule binds by under 30 kT, partly at assumed temperatures, and Cl's and Br's were 56% and 31% too dense in rev-vdW-DF2, though slow sticking may limit the measured ones. Against 2 measured falls of binding with coverage on Ru, the mean absolute error was 0.18 eV (41% of the mean size) in rev-vdW-DF2, 0.15 (34%) in r²SCAN+rVV10, 0.18 (40%) in optB88-vdW and 0.07 (16%) in RPBE. So rev-vdW-DF2 met our pass mark (20% in the layers, and 0.2 eV and 50% in the falls). No measured case was of a large ligand, or on Mo or a compound.", "For 42 random fragments and faces, a search twice as long from another seed differed by 0.010 eV a copy on average over 216 counts (4% of their mean change with coverage), and 0.24 at worst, where no atom of the slab had moved by over 0.8 Å. Where one had, it was 0.037 eV a copy on average over 69 counts (11% of their mean change with coverage), and 0.23 at worst.", "In 54 random cases with no spin in the narrower cells, VASP's r²SCAN+rVV10 gave the changes in a copy's mean energy with coverage within 0.011 eV of this program's on average (2.4% of their mean size), and 0.05 eV at worst."], "search": "At each count the learned potential PET-MAD began 80 to 96 relaxations, of ordered and random arrangements and of changes to the lowest. Another learned potential also ranked the lowest, with short anneals. DFT relaxed up to 5 of each count, and a lower one may exist.", "reaction": "5 CH4(g) + 2 H2O(g) → acac* + 8.5 H2(g)", "how_to_read": "A further copy's energy is the mean for those added since the row before. Structures have z from the clean slab's highest atom, and leave out H. Distances between copies leave out H.", "clean_face_in_rev-vdW-DF2": {"sides_Å": [[12.5, 0.0], [-3.12, 9.37]], "repeats_of_its_smallest_cell": 6, "work_function_eV": 4.79, "highest_atoms_Å": "Si 7.82 3.70 -2.17; Si 10.94 0.57 -2.17; Si 1.57 3.70 -2.17; Si 4.69 0.57 -2.17; Si 4.69 6.82 -2.17; Si -1.56 6.82 -2.17; Co 5.61 4.66 -2.16; Co 8.74 1.54 -2.16; Co -0.64 4.66 -2.16; Co 2.48 1.54 -2.16; Co 2.48 7.79 -2.16; Co 8.73 7.79 -2.16; Co 4.73 2.49 -0.87; Co 4.74 8.74 -0.87; Co 10.98 2.49 -0.86; Co -1.52 8.74 -0.87; Co 1.61 5.62 -0.87; Co 7.86 5.61 -0.87; Si 6.86 1.55 -0.64; Si 6.86 7.79 -0.64; Si 0.61 1.55 -0.64; Si 0.61 7.80 -0.64; Si 3.73 4.67 -0.64; Si 9.98 4.67 -0.64; Si 6.35 4.07 0.00; Si 9.47 0.95 0.00; Si 0.10 4.08 0.00; Si 3.22 0.95 0.00; Si 3.22 7.20 0.00; Si 9.47 7.20 0.00; Co 8.46 3.07 -0.07; Co 8.46 9.32 -0.07; Co 2.21 3.08 -0.07; Co 2.21 9.33 -0.07; Co 5.34 6.20 -0.07; Co -0.91 6.20 -0.07"}, "layers": [{"copies": 1, "per_nm²": 0.9, "each_further_copy_eV": {"rev-vdW-DF2": 3.6, "r²SCAN+rVV10": 4.05, "optB88-vdW": 3.46, "RPBE": 5.94, "range": "2.48 eV, 58% of their mean size (0.59 eV without RPBE)", "signs": "agree"}, "in_rev-vdW-DF2": {"copies_by_their_bonds": {"C to 1 Co (×2); O to 1 Si (×2)": 1}, "bonds_to_the_slab_Å": {"C–Co": "2.10", "O–Si": "1.71 to 1.82"}, "mean_bader_charge_e": -1.44, "work_function_eV": 4.27, "largest_move_of_a_slab_atom_Å": 0.18, "structure_Å": "C 0.55 7.61 2.38; C 1.81 8.18 1.77; O 2.81 7.19 1.77; C 2.24 9.52 2.13; C 1.33 10.58 2.36; C 1.71 11.80 3.11; O 0.09 10.58 1.89"}}, {"copies": 2, "per_nm²": 1.7, "each_further_copy_eV": {"rev-vdW-DF2": 3.53, "r²SCAN+rVV10": 3.99, "optB88-vdW": 3.35, "RPBE": 5.96, "range": "2.61 eV, 62% of their mean size (0.64 eV without RPBE)", "signs": "agree"}, "mean_of_all_copies_eV": {"rev-vdW-DF2": 3.56, "r²SCAN+rVV10": 4.02, "optB88-vdW": 3.4, "RPBE": 5.95}, "in_rev-vdW-DF2": {"copies_by_their_bonds": {"C to 1 Co (×2); O to 1 Si (×2)": 2}, "bonds_to_the_slab_Å": {"C–Co": "2.10", "O–Si": "1.72 to 1.82"}, "to_the_nearest_other_copy_Å": "4.04", "mean_bader_charge_e": -1.46, "work_function_eV": 3.96, "largest_move_of_a_slab_atom_Å": 0.18, "structure_Å": "C 3.67 -1.80 2.37; C 4.94 -1.22 1.77; O 5.95 -2.20 1.78; C 5.35 0.12 2.15; C 4.44 1.18 2.35; C 4.83 2.43 3.06; O 3.19 1.16 1.91; C 9.92 -1.80 2.37; C 11.19 -1.22 1.77; O 12.20 -2.20 1.78; C 11.60 0.13 2.15; C 10.69 1.18 2.36; C 11.08 2.43 3.07; O 9.44 1.16 1.91"}}, {"copies": 3, "per_nm²": 2.6, "each_further_copy_eV": {"rev-vdW-DF2": 5.14, "r²SCAN+rVV10": 5.76, "optB88-vdW": 4.64, "RPBE": 7.01, "range": "2.37 eV, 42% of their mean size (1.12 eV without RPBE)", "signs": "agree"}, "mean_of_all_copies_eV": {"rev-vdW-DF2": 4.09, "r²SCAN+rVV10": 4.6, "optB88-vdW": 3.82, "RPBE": 6.3}, "in_rev-vdW-DF2": {"copies_by_their_bonds": {"O to 1 Co; O to 1 Si": 2, "C to 1 Co; C to 1 Co and 1 Si; O to 1 Co; O to 1 Si": 1}, "bonds_to_the_slab_Å": {"C–Co": "2.06 to 2.17", "C–Si": "2.34", "O–Co": "1.90 to 2.08", "O–Si": "1.72 to 1.78"}, "to_the_nearest_other_copy_Å": "2.84 to 3.06", "mean_bader_charge_e": -0.98, "work_function_eV": 3.5, "largest_move_of_a_slab_atom_Å": 0.26, "structure_Å": "C 8.82 3.15 2.93; C 9.80 2.09 2.58; O 9.30 1.07 1.88; C 11.11 2.16 2.98; C 12.14 1.19 2.74; C 13.43 1.34 3.49; O 12.06 0.23 1.92; C 5.04 7.72 2.69; C 4.40 6.59 1.93; O 3.02 6.80 1.76; C 4.90 5.25 2.12; C 4.12 4.03 2.29; C 4.78 2.88 3.00; O 2.96 3.86 1.83; C 13.17 6.92 3.89; C 11.94 6.75 3.04; O 12.15 6.43 1.84; C 10.67 6.95 3.65; C 9.39 6.93 3.12; C 8.23 7.10 4.06; O 9.03 6.76 1.87"}}, {"copies": 4, "per_nm²": 3.4, "each_further_copy_eV": {"rev-vdW-DF2": 5.07, "r²SCAN+rVV10": 5.51, "optB88-vdW": 4.7, "RPBE": 8.0, "range": "3.30 eV, 57% of their mean size (0.81 eV without RPBE)", "signs": "agree"}, "mean_of_all_copies_eV": {"rev-vdW-DF2": 4.33, "r²SCAN+rVV10": 4.83, "optB88-vdW": 4.04, "RPBE": 6.73}, "in_rev-vdW-DF2": {"copies_by_their_bonds": {"O to 1 Co; O to 1 Si": 3, "C to 1 Co; C to 1 Co and 1 Si; O to 1 Co; O to 1 Si": 1}, "bonds_to_the_slab_Å": {"C–Co": "1.98 to 2.09", "C–Si": "2.37", "O–Co": "1.92 to 2.00", "O–Si": "1.74 to 1.81"}, "to_the_nearest_other_copy_Å": "2.97 to 3.04", "mean_bader_charge_e": -0.95, "work_function_eV": 3.03, "largest_move_of_a_slab_atom_Å": 0.26, "structure_Å": "C 7.88 2.87 3.20; C 8.99 2.00 2.70; O 8.70 1.42 1.53; C 10.20 1.95 3.33; C 11.39 1.42 2.72; C 12.62 2.24 2.93; O 11.36 0.39 1.98; C 5.38 7.54 2.61; C 4.57 6.50 1.88; O 3.20 6.79 1.84; C 4.97 5.10 1.96; C 3.97 4.09 2.41; C 4.15 3.63 3.84; O 2.98 3.64 1.80; C 3.32 9.52 4.24; C 2.30 9.45 3.11; O 2.67 9.72 1.93; C 1.00 9.10 3.53; C -0.22 9.35 2.94; C -1.46 8.99 3.70; O -0.42 10.01 1.82; C 13.09 5.59 3.80; C 11.88 5.90 2.95; O 12.13 6.48 1.85; C 10.58 5.63 3.45; C 9.38 6.19 3.05; C 8.24 6.19 4.04; O 9.11 6.85 1.96"}}, {"copies": 5, "per_nm²": 4.3, "each_further_copy_eV": {"rev-vdW-DF2": 5.92, "r²SCAN+rVV10": 6.77, "optB88-vdW": 5.59, "RPBE": 7.93, "range": "2.34 eV, 36% of their mean size (1.18 eV without RPBE)", "signs": "agree"}, "mean_of_all_copies_eV": {"rev-vdW-DF2": 4.65, "r²SCAN+rVV10": 5.22, "optB88-vdW": 4.35, "RPBE": 6.97}, "in_rev-vdW-DF2": {"copies_by_their_bonds": {"O to 1 Co; O to 1 Si": 2, "O to 1 Co and 1 Si": 1, "C to 1 Co; C to 1 Co and 1 Si; O to 1 Si (×2)": 1, "O to 1 Co": 1}, "bonds_to_the_slab_Å": {"C–Co": "2.01 to 2.09", "C–Si": "2.38", "O–Co": "1.89 to 2.15", "O–Si": "1.74 to 1.91"}, "to_the_nearest_other_copy_Å": "2.70 to 3.06", "mean_bader_charge_e": -0.86, "work_function_eV": 4.56, "largest_move_of_a_slab_atom_Å": 0.27, "structure_Å": "C 10.07 4.50 3.71; C 8.93 3.91 2.93; O 9.17 3.62 1.72; C 7.71 3.65 3.61; C 6.46 3.34 3.13; C 5.44 2.83 4.11; O 6.01 3.41 1.89; C 9.39 0.80 6.32; C 10.34 1.31 5.24; O 11.28 2.05 5.55; C 10.03 0.83 3.90; C 10.75 1.02 2.76; C 11.98 1.82 2.66; O 10.36 0.36 1.62; C 4.25 9.23 2.51; C 3.00 8.73 1.88; O 2.91 7.32 1.83; C 1.83 9.52 1.97; C 0.52 9.06 2.32; C 0.29 7.97 3.30; O -0.48 9.67 1.79; C 1.98 2.32 6.74; C 1.93 3.36 5.63; O 1.70 4.54 5.92; C 2.18 2.86 4.29; C 1.98 3.53 3.10; C 1.28 4.84 3.03; O 2.40 2.97 1.99; C 4.91 6.10 4.09; C 6.01 6.43 3.12; O 5.81 6.29 1.89; C 7.23 6.98 3.64; C 8.41 7.22 2.97; C 9.52 7.97 3.62; O 8.65 6.71 1.76"}}, {"copies": 6, "per_nm²": 5.1, "each_further_copy_eV": {"rev-vdW-DF2": 6.87, "r²SCAN+rVV10": 7.47, "optB88-vdW": 6.36, "RPBE": 9.41, "range": "3.05 eV, 41% of their mean size (1.11 eV without RPBE)", "signs": "agree"}, "mean_of_all_copies_eV": {"rev-vdW-DF2": 5.02, "r²SCAN+rVV10": 5.59, "optB88-vdW": 4.68, "RPBE": 7.38}, "in_rev-vdW-DF2": {"copies_by_their_bonds": {"O to 1 Si": 3, "O to 1 Co; O to 1 Si": 2, "H to 1 Co; O to 1 Si": 1}, "bonds_to_the_slab_Å": {"H–Co": "1.77", "O–Co": "1.95 to 2.05", "O–Si": "1.71 to 1.81"}, "to_the_nearest_other_copy_Å": "2.73 to 2.91", "mean_bader_charge_e": -0.81, "work_function_eV": 4.15, "largest_move_of_a_slab_atom_Å": 0.48, "structure_Å": "C 5.19 6.94 4.49; C 4.49 6.68 3.17; O 5.16 6.66 2.10; C 3.08 6.45 3.29; C 2.16 6.98 2.45; C 0.70 6.89 2.61; O 2.62 7.75 1.41; C 10.53 6.63 6.73; C 10.63 7.00 5.25; O 11.56 7.70 4.86; C 9.51 6.56 4.44; C 9.21 6.71 3.11; C 7.84 6.36 2.68; O 10.01 7.16 2.14; C 12.32 0.42 4.27; C 11.29 0.38 3.18; O 11.71 0.29 1.98; C 9.94 0.46 3.60; C 8.79 0.60 2.86; C 7.45 0.61 3.48; O 8.73 0.74 1.55; C 4.03 0.55 6.43; C 4.08 0.42 4.91; O 4.93 -0.30 4.38; C 3.09 1.20 4.20; C 2.78 1.26 2.87; C 1.72 2.18 2.41; O 3.36 0.53 1.91; C 0.06 3.76 6.49; C 0.23 4.01 5.00; O 1.37 4.30 4.58; C -0.95 3.83 4.18; C -1.15 3.86 2.82; C -2.55 3.70 2.33; O -0.20 4.06 1.91; C 6.85 3.35 6.74; C 7.12 3.46 5.24; O 8.29 3.41 4.84; C 5.94 3.58 4.42; C 5.71 3.68 3.06; C 4.32 3.71 2.60; O 6.63 3.69 2.09"}}], "denser_layers": "The search stopped once further copies bound over 3.5 eV more weakly than a lone one on PET-MAD. The last rows may lie past any real saturation.", "whether_the_methods_agree_on_further_copies": {"margin_eV": 0.05, "on_each_member's_sign": {"agree": 6, "disagree": 0}, "on_each_pair's_order": {"agree": 12, "disagree": 2, "too_close_to_tell": 1}}, "run_times": ["a search for a fragment's layers with the learned potential PET-MAD (180 atoms): 6,264 s on 16 vCPUs (AMD EPYC).", "anneals by molecular dynamics, and relaxations with a learned potential, and not DFT, 6 runs (110 to 180 atoms): 117 to 139 s each on one shared H100.", "relaxations with a learned potential, and not DFT, 6 runs (110 to 180 atoms): 2 to 4 s each on one shared H100.", "rev-vdW-DF2 relaxation of a slab in our DFT code, 27 runs (96 to 180 atoms): 26 to 585 s each on 16 vCPUs (AMD EPYC, Intel Xeon).", "rev-vdW-DF2 single point on a slab in our DFT code, with a search for lower electronic states, 8 runs (96 to 180 atoms): 41 to 1,396 s each on 16 vCPUs (AMD EPYC, Intel Xeon).", "r²SCAN+rVV10 single point on a slab in our DFT code, with a search for lower electronic states, 7 runs (96 to 180 atoms): 173 to 659 s each on 16 vCPUs (AMD EPYC, Intel Xeon).", "optB88-vdW single point on a slab in our DFT code, with a search for lower electronic states, 7 runs (96 to 180 atoms): 52 to 241 s each on 16 vCPUs (AMD EPYC).", "RPBE single point on a slab in our DFT code, with a search for lower electronic states, 7 runs (96 to 180 atoms): 47 to 70 s each on 16 vCPUs (AMD EPYC)."]}